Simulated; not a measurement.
{"formula": "BaSi4O9", "space_group": "P-6c2", "property": "Seebeck coefficient against doping and temperature", "of": {"carriers": "holes"}, "method": {"name": "Boltzmann equation at a constant relaxation time, on r²SCAN's bands with spin–orbit coupling", "program": "The DFT code and BoltzTraP2 26.3.1", "known_error": "In our only tests with gaps over 1 eV in r²SCAN, on three oxides and TiCoSb, whose gaps reach 2.2 eV, it fell short of all 14 measured coefficients, typically by a third. Our checks add no k-points between the lines that a note describes, so a value can occasionally be off by several times what they show, above all where many bands cross near an edge, as in a supercell."}, "notes": ["Each mass is that of one parabolic band with as many holes and the same conductivity or Seebeck coefficient.", "The values without an axis are for grains of all orientations side by side.", "While one sign of carrier conducts, the coefficient depends on how the relaxation time changes with energy, and not on its length. The second set of values has scattering in proportion to the density of states, which in doped crystals missed measurements by more, nearly always falling short, and sometimes had the wrong sign.", "Doping only moves the Fermi level in the static crystal's bands, which is crude at 10²¹ per cm³. Phonon drag and polarons are left out, and whether the crystal can be so doped or so heated isn't calculated.", "The remaining notes are on the crystal's structure and ground state.", "The gap in r²SCAN is typically 20 to 30% too narrow, by our tests."], "caution": "Some of these results are doubtful; see the notes after them.", "structure": {"cell": {"a": 6.511, "c": 9.376}, "sites": [["Ba", "2a", 0, 0, 0], ["Si", "2c", "1/3", "2/3", 0], ["Si", "6k", 0.4544, 0.0328, 0.25], ["O", "6k", 0.4024, 0.2567, 0.25], ["O", "12l", 0.1103, 0.4395, 0.107]], "relaxed_in": "r²SCAN", "starting_structure": "a calculated one from the Materials Project"}, "values": {"net_doping_per_cm3": [1e+18, 1e+19, 1e+20, 1e+21], "seebeck_coefficient_microvolt_per_K": {"300 K": [694, 496, 298, 104], "600 K": [761, 563, 365, 173], "900 K": [804, 605, 407, 213]}, "seebeck_coefficient_with_scattering_by_density_of_states_microvolt_per_K": {"300 K": [690, 492, 294, null], "600 K": [737, 538, 339, 138], "900 K": [770, 572, 373, 175]}, "seebeck_coefficient_by_axis_microvolt_per_K": {"a": {"300 K": [679, 481, 282, 86], "600 K": [731, 533, 334, 137], "900 K": [764, 566, 368, 170]}, "c": {"300 K": [700, 502, 303, 111], "600 K": [771, 572, 374, 182], "900 K": [814, 615, 417, 222]}}, "conductivity_over_relaxation_time_1e18_per_ohm_m_s": {"300 K": [0.011, 0.11, 1.1, 10], "600 K": [0.0099, 0.099, 0.98, 9.3], "900 K": [0.0088, 0.088, 0.88, 8.4]}, "conductivity_over_relaxation_time_by_axis_1e18_per_ohm_m_s": {"a": {"300 K": [0.0047, 0.046, 0.46, 3.8], "600 K": [0.0035, 0.035, 0.35, 3.0], "900 K": [0.0027, 0.027, 0.26, 2.3]}, "c": {"300 K": [0.024, 0.24, 2.4, 23], "600 K": [0.023, 0.23, 2.3, 22], "900 K": [0.021, 0.21, 2.1, 21]}}, "fermi_level_below_the_valence_band_top_eV": {"300 K": [-0.16, -0.1, -0.03, 0.06], "600 K": [-0.35, -0.23, -0.11, 0.03], "900 K": [-0.57, -0.39, -0.21, -0.01]}, "conductivity_mass_in_electron_masses": {"300 K": [2.6, 2.6, 2.6, 2.8], "600 K": [2.9, 2.9, 2.9, 3.0], "900 K": [3.2, 3.2, 3.2, 3.4]}, "seebeck_mass_in_electron_masses": {"300 K": [4.7, 4.7, 4.6, 3.8], "600 K": [4.0, 4.0, 4.0, 3.8], "900 K": [3.7, 3.7, 3.7, 3.6]}, "highest_power_factor_over_relaxation_time_1e10_W_per_m_K2_s": {"300 K": 14, "600 K": 28, "900 K": 38}, "doping_at_that_power_factor_per_cm3": {"300 K": 4e+20, "600 K": 1e+21, "900 K": 1e+21}, "seebeck_coefficient_at_that_power_factor_microvolt_per_K": {"300 K": 173, "600 K": 173, "900 K": 213}, "gap_of_these_bands_eV": 5.05}, "ground_state": {"method": "r²SCAN", "program": "dft", "energy_above_hull_meV_per_atom": 9, "magnetic_order": "none"}, "notes_on_the_results": {"notes": ["The bands have a gap of 5.05 eV, against a gap of 5.05 eV without spin–orbit coupling.", "Within 0.3 eV of their top, the valence bands have maxima at M (one valley), at K (2 valleys, 0.12 eV lower) and at Γ (one valley, 0.24 eV lower). Valleys with a barrier of under 15 meV between them count as one. Where two bands cross, the interpolation can make the crossing look like a valley.", "The sums count the calculated bands' states within 1.2 eV of the band edges, with BoltzTraP2's limit on the Fermi function's argument (fd._FD_XMAX) set to 60. For the second set, our script finds the mean squared velocity at each energy in bins of 0.005 meV, on up to eight randomly shifted k-meshes.", "BoltzTraP2 interpolated the bands from 207 k-points that symmetry leaves distinct, and misses further points near the edges by about 1 meV. The crystal's lattice planes lie up to 9.4 Å apart, so each k-point near a band edge was put on a line of 16 across the zone, at right angles to those planes. As a check, the sums were repeated with lines of half as many, and with a Fourier series that is smoother from one line to the next, each time with other random shifts. That changes the given tables of Seebeck coefficients and conductivities by 3% or less, with a coefficient's size taken as at least 86 μV/K and at most 500. Any that it changes by over 5%, or doesn't give, is null, as is an axis's coefficient wherever its conductivity is. So is any mass or power factor that rests on one, or itself changes by over 10%, or whose best doping isn't settled.", "The highest power factor is sought among the dopings of 10¹⁷ to 10²¹ per cm³ that give the coefficient the carriers' own sign, and leave the Fermi level within 0.5 eV of the gap. At 600 and 900 K it is still rising at one of those limits."]}, "run_times": {"this_property": ["r²SCAN+SOC single point with band energies, 4 runs (28 atoms, 48 k-points): from 1.9 min (bands at 13 k-points) to 22 min (bands at 117 k-points) on 16 vCPUs, summing to 29 min.", "BoltzTraP2, band interpolation and Boltzmann transport, 3 runs (28 atoms, 20 bands): from 70 s to 80 s (both of those: 207 irreducible k-points) on 4 vCPUs (AMD EPYC), summing to 3.8 min.", "BoltzTraP2, band interpolation and search for valleys (28 atoms, 20 bands, 96 irreducible k-points): 2 s on 4 vCPUs (AMD EPYC).", "Together these used 8.0 vCPU-hours."]}}